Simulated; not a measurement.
{"formula": "RbLiPuS3", "space_group": "Cmcm", "property": "band gap", "method": {"name": "HSE06, without phonons or spin–orbit coupling", "program": "dft", "known_error": "We have no test on such magnets, and in our tests on four magnetic dioxides of actinides HSE06 missed the measured gap by 0.3 eV on average."}, "notes": ["The least direct gap is taken within one spin.", "Spin–orbit coupling, which is left out, splits a partly filled f shell, and may change this gap markedly.", "Coordinates of k are in the reciprocal axes of the conventional cell.", "The remaining notes are on the crystal's structure and ground state.", "A partly filled 5f shell has several states in r²SCAN, and a calculation can end in one that is up to 0.1 eV per atom above the lowest, with another gap and another ranking of the magnetic orders.", "r²SCAN puts the filled 5f levels of plutonium too high and the empty ones too low, so the real gap may be much wider than r²SCAN's.", "r²SCAN+rVV10 can choose the wrong magnetic order, or give one to a crystal that really has none."], "caution": "The crystal's structure or ground state is in some doubt; see the notes after the results.", "structure": {"cell": {"a": 4.086, "b": 13.991, "c": 10.459}, "sites": [["Rb", "4c", 0, 0.2605, 0.25], ["Li", "4c", 0, 0.5396, 0.25], ["Pu", "4a", 0, 0, 0], ["S", "4c", 0, 0.9489, 0.25], ["S", "8f", 0, 0.3799, 0.5498]], "relaxed_in": "r²SCAN+rVV10", "starting_structure": "a calculated one from the Open Quantum Materials Database"}, "values": {"band_gap_eV": 1.57, "gap_type": "indirect", "valence_top_at": "Γ", "conduction_bottom_at": "zone-boundary point k = (0.5, 0.5, 0)", "least_direct_gap_eV": 1.85, "least_direct_gap_at": "zone-boundary point k = (0.5, 0.5, 0)", "band_gap_with_spin_orbit_eV": null}, "ground_state": {"method": "r²SCAN+rVV10", "program": "dft", "energy_above_hull_meV_per_atom": 0, "band_gap_eV": 0.52, "band_gap_with_spin_orbit_eV": 0.41, "magnetic_order": "ferromagnetic", "kind_of_order_is_decided_in_this_method": false}, "notes_on_the_results": {"notes": ["Both edges belong to the majority spin.", "HSE06 with spin–orbit coupling isn't set up here for magnets. The change that the coupling makes in r²SCAN+rVV10 would leave a gap of 1.46 eV, but what it does to this partly filled shell there needn't hold in HSE06.", "The remaining notes are on the crystal's structure and ground state.", "The ground state's moments on plutonium are the spins alone, without the orbital moments that spin–orbit coupling brings. The real moments on plutonium, and their order, may be quite different, or they may vanish.", "The magnetic order is undecided, since the lowest states are too close to rank with confidence.", "A run with spin–orbit coupling can settle in several states, so it was started both afresh and from the saved density of a run without the coupling. The start from the density gives the values with the coupling, since it ended 12 meV per Pu atom below the fresh start, which had a gap of 0.70 eV. These starts can't rule out a still lower state. Each run that read the density was on the DFT code, and its time includes a repeat of the run that saved it."]}, "run_times": {"this_property": ["HSE06 single point with band energies, 3 runs (12 atoms, 24 k-points, spin-polarised): from 2.8 min to 10 min (both of those: bands at 4 k-points) on 16 vCPUs, summing to 16 min.", "PBEsol+U single point, 2 runs (12 atoms, 12 k-points, spin-polarised): 9 to 19 s each on 4 vCPUs.", "PBEsol+U search for the lowest filling of the orbitals (12 atoms, 12 k-points, spin-polarised, light settings): 4.9 min on 4 vCPUs (Intel Xeon).", "Together these used 4.6 vCPU-hours."]}}